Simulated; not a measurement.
{"formula": "LiFe2F6", "space_group": "P4_2nm", "property": "refractive index and optical absorption", "method": {"name": "r²SCAN+U by independent particles, moved to HSE06's gap, without excitons, local fields, phonons or spin–orbit coupling", "program": "dft", "known_error": "We have no test on magnets, and in our tests on 54 other crystals with direct gaps over 1.2 eV, it missed the refractive index measured below the gap by 3% on average."}, "notes": ["In a magnet one shift for all transitions is crude, and those within an ion's own shell, which colour many such crystals, are missing.", "The onsets share the error of HSE06's gap. In our tests on 44 magnetic insulators of 3d metals, HSE06 missed the measured gap, mostly an edge of absorption, by 0.7 eV on average, and was usually too wide.", "Coordinates of k are in the reciprocal axes of the conventional cell.", "The remaining notes are on the crystal's structure and ground state.", "In our tests on five chlorides and bromides, the gap in r²SCAN with a U was up to 1.5 eV too narrow. We have tested no fluoride, whose gap may be several eV too narrow.", "r²SCAN+U can choose the wrong magnetic order, or give one to a crystal that really has none."], "caution": "Some of these results are doubtful; see the notes after them.", "values": {"refractive_index_at_long_wavelengths": 1.6, "electronic_permittivity": 2.55, "refractive_index_at_589_nm": 1.6, "refractive_index_at_589_nm_by_polarisation": {"across c": 1.61, "along c": 1.57}, "birefringence_at_long_wavelengths": 0.061, "birefringence_at_589_nm": 0.038, "abbe_number": null, "onset_of_direct_absorption_at_1_per_μm_eV": 1.58, "onset_above_band_gap_eV": 0.03, "onset_of_direct_absorption_at_10_per_μm_eV": 3.55, "direct_absorption_at_589_nm_per_μm": 0, "efficiency_of_an_ideal_solar_cell_0.5_μm_thick_by_direct_absorption_percent": 6.6}, "structure": {"cell": {"a": 4.666, "c": 9.287}, "sites": [["Li", "2a", 0, 0, 0], ["Fe", "2a", 0, 0, 0.3301], ["Fe", "2a", 0, 0, 0.6624], ["F", "4c", 0.1986, 0.1986, 0.5072], ["F", "4c", 0.1952, 0.1952, 0.8222], ["F", "4c", 0.2074, 0.2074, 0.1606]], "relaxed_in": "r²SCAN+U (U = 2.5 eV on Fe)", "starting_structure": "a measured one from the Crystallography Open Database"}, "ground_state": {"method": "r²SCAN+U", "program": "dft", "energy_above_hull_meV_per_atom": 0, "magnetic_order": "antiferromagnetic"}, "notes_on_the_results": {"notes": ["Every transition is moved up by 0.60 eV, which makes the least direct gap 1.58 eV, as in HSE06. The band gap in HSE06 is 1.55 eV, and without phonons nothing is absorbed between the two.", "The transition across r²SCAN+U's least direct gap, at a point near k = (0.33, 0.33, 0.5), is forbidden or nearly so: its Kane energy 2|p|²/m is under 0.01 eV. No transition at that point up to 3.0 eV higher has a mean Kane energy of 1 eV.", "Some polarisation reaches 1 per μm at 1.58 eV, but from 1.69 to 2.50 eV none does, and only at 3.47 eV do they all. By axis, it is first reached at 3.47 eV across c and 1.58 eV along c. In between, the strongest absorption falls back to 0.00 per μm, at 1.90 eV.", "Up to 9 eV, the mean ε₂, smoothed, has 8 peaks, of which the lowest in energy and the most prominent are 0.50 at 1.6 eV, 0.92 at 3.6 eV, 1.1 at 5.0 eV and 1.2 at 5.9 eV.", "The mean index rises by 0.0964 from 656 to 486 nm, for an Abbe number of 6.2, which doesn't count, since the crystal absorbs at or near those wavelengths.", "The mean indices, the absorption, its onsets and the efficiency are from n and k averaged over the three principal polarisations, whose permittivities are the eigenvalues of the complex tensor. The electronic permittivity is the mean of those eigenvalues in the static limit, and so needn't be the mean index squared.", "Sunlight (AM1.5G) offers 27.1 mA/cm² above the band gap of 1.55 eV, of which a film 500 nm thick on a mirror, with no reflection at its front, absorbs 5.9. With only the radiative loss of a perfect absorber with that gap, a film's efficiency would be 6.6%.", "A weaker band lies below the main absorption, and the onset at 1 per μm may be either's."]}, "run_times": {"this_property": ["HSE06 single point with band energies (18 atoms, 75 k-points, bands at 9 k-points, spin-polarised): 1.9 min on 16 vCPUs (AMD EPYC).", "r²SCAN+U single point with independent-particle optics, 2 runs (18 atoms, 192 k-points, spin-polarised): 39 s (1 k-point for the optics, 43 empty bands) and 14 min (68 empty bands) on 16 vCPUs (AMD EPYC).", "Together these used 4.5 vCPU-hours."]}}